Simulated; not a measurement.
{"formula": "Nb3V8Al", "space_group": "P3m1", "property": "relaxed structure and formation energy", "method": {"name": "r²SCAN", "program": "dft", "known_error": "On alloys and other crystals with few anions or none in our tests, it missed measured formation enthalpies by 0.05 eV per atom and volumes by 1.5% on average. Its competing phases and elements may have used any of our builds. Put on one zero, their energies agreed within 0.13 meV per atom in nine of ten, but about one magnetic run in fifty ended in another state."}, "notes": ["A learned potential took the relaxation's first steps, and DFT finished it. No distortion of lower symmetry was looked for, except any that an order of spins or orbitals brings, so the crystal may be unstable against one.", "The hull is built from a list of measured and predicted phases of these elements, in the same method. Most of those were relaxed by a learned potential and then loosely by DFT, which in a few left the potential's cell as it was.", "In our tests the cohesive energies of 22 transition metals missed by 0.4 eV per atom on average, and a compound carries its elements' errors in proportion.", "The states at the Fermi level are averaged over about 0.1 eV.", "A label such as Nb1 counts that element's sites, in the structure's order.", "The formation energy is relative to bcc Nb, bcc V and fcc Al.", "Our list of phases has no other structure of this formula, so none was compared."], "values": {"formation_energy_eV_per_atom": -0.036, "energy_above_hull_meV_per_atom": 108, "cohesive_energy_eV_per_atom": 5.06, "band_gap_eV": 0.0, "states_at_fermi_level_per_eV_per_atom": 1.11, "unenhanced_sommerfeld_coefficient_mJ_per_K2_per_mol_of_atoms": 2.63, "density_g_per_cm3": 6.65, "volume_Å3_per_atom": 14.84, "magnetic_order": "none", "dimensions_of_bonding": 3, "is_polar": true, "nearest_neighbours_Å": {"V–V": 2.46, "Nb–V": 2.92, "V–Al": 2.93}, "neighbours": {"Nb1": "12 V at 2.93 Å, 1 Nb at 3.06 Å and 3 Al at 3.07 Å", "Nb2": "12 V (3 at 2.92 and 9 at 2.94 Å) and 4 Nb (1 at 3.06 and 3 at 3.07 Å)", "Nb3": "12 V at 2.94 Å, 1 Al at 3.07 Å and 3 Nb at 3.07 Å", "V1": "6 V (3 at 2.51 and 3 at 2.54 Å) and 6 Nb at 2.94 Å [icosahedron]", "V2": "6 V (3 at 2.48 and 3 at 2.55 Å), 3 Nb at 2.93 Å and 3 Al at 2.94 Å [icosahedron]", "V3": "6 V (3 at 2.48, 2 at 2.53 and 1 at 2.54 Å), 1 Al at 2.93 Å and 5 Nb (2 at 2.93 and 3 at 2.94 Å) [icosahedron]", "V4": "6 V at 2.46 to 2.56 Å, 4 Nb (1 at 2.92, 1 at 2.93 and 2 at 2.94 Å) and 2 Al at 2.94 Å [icosahedron]", "Al": "12 V (3 at 2.93 and 9 at 2.94 Å) and 4 Nb at 3.07 Å"}, "lowest_mixture_of_other_formulas": [{"formula": "NbV2", "space_group": "P6_3/mmc", "share_of_atoms": 0.5, "formation_energy_eV_per_atom": -0.063, "structure_is_by_analogy": true}, {"formula": "NbV2Al", "space_group": "Fm-3m", "share_of_atoms": 0.333, "formation_energy_eV_per_atom": -0.335, "structure_is_by_analogy": true}, {"formula": "V", "share_of_atoms": 0.167}], "energy_above_that_mixture_meV_per_atom": 108}, "structure": {"cell": {"a": 5.012, "c": 8.189}, "sites": [["Nb", "1a", 0, 0, 0], ["Nb", "1a", 0, 0, 0.3742], ["Nb", "1b", "1/3", "2/3", 0.4995], ["V", "1c", "2/3", "1/3", 0.439], ["V", "1c", "2/3", "1/3", 0.9403], ["V", "3d", 0.4981, 0.5019, 0.1855], ["V", "3d", 0.8366, 0.1634, 0.6865], ["Al", "1b", "1/3", "2/3", 0.8738]], "relaxed_in": "r²SCAN", "before_relaxation": {"source": "a calculated one from the Alexandria database", "space_group": "P3m1", "cell": {"a": 5.028, "c": 8.242}, "sites": [["Nb", "1a", 0, 0, 0], ["Nb", "1a", 0, 0, 0.3741], ["Nb", "1b", "1/3", "2/3", 0.4998], ["V", "1c", "2/3", "1/3", 0.4387], ["V", "1c", "2/3", "1/3", 0.9406], ["V", "3d", 0.4976, 0.5024, 0.1861], ["V", "3d", 0.8369, 0.1631, 0.6871], ["Al", "1b", "1/3", "2/3", 0.8737]]}}, "notes_on_the_results": {"notes": ["The relaxed crystal is itself among the listed phases, one built by analogy with a form of Nb₃Mn₈Al.", "No lower state came from starting with parallel or opposed spins."]}, "run_times": {"relaxation_and_ground_state": ["The learned potential PET-OMat, first guess at the structure, which DFT may not use (12 atoms): 10 s on 4 vCPUs (AMD EPYC).", "r²SCAN single point, 13 runs (12 atoms): from 27 s (240 k-points, light settings) to 90 s (240 k-points, spin-polarised, light settings) on 4 vCPUs (Intel Xeon), summing to 13 min.", "r²SCAN single point, 5 runs (spin-polarised, light settings): from 19 s (12 atoms, 240 k-points) to 67 s (24 atoms, 144 k-points) on 16 vCPUs, summing to 3.2 min.", "r²SCAN relaxation (12 atoms, 288 k-points, 7 steps): 13 s on 16 vCPUs (AMD EPYC).", "r²SCAN single point with band energies (12 atoms, 288 k-points, bands at 173 k-points): 27 s on 16 vCPUs (Intel Xeon).", "Together these used 1.9 vCPU-hours."]}}